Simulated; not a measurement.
{"formula": "Sr3Cr2O8", "space_group": "C2", "property": "Bader charges", "method": {"name": "r²SCAN+U (U = 1 eV on Cr), with Bader's analysis of the density", "program": "our DFT code", "known_error": "In our tests on over 100 crystals, our DFT code's and VASP's mean charges of an element differed by 0.01 e in the median, and by about 0.3 e at most, in perchlorates, where our DFT code's match a calculation with all the electrons."}, "notes": ["A Bader charge is not an oxidation state: in a salt it's usually smaller, and in an alloy it also counts how the atoms share the space.", "Our own script averages the atoms' charges, and gives any maximum of the density on a bond between two like atoms of a non-metal or metalloid to those atoms.", "The remaining notes are on the crystal's structure and ground state.", "r²SCAN+U can choose the wrong magnetic order, or give one to a crystal that really has none.", "With a U, an order of the d orbitals can distort a crystal far more than it really does."], "values": {"mean_charges_e": {"Sr": 1.66, "Cr": 2.08, "O": -1.14}, "mean_basin_volumes_Å3": {"Sr": 16.4, "Cr": 7.4, "O": 14.5}}, "structure": {"cell": {"a": 9.632, "b": 5.56, "c": 7.44, "beta": 115.4}, "sites": [["Sr", "2a", 0, 0, 0], ["Sr", "4c", 0.203, 0.9638, 0.6097], ["Cr", "4c", 0.0943, 0.4646, 0.783], ["O", "4c", 0.0129, 0.718, 0.2978], ["O", "4c", 0.0219, 0.2218, 0.3136], ["O", "4c", 0.175, 0.4201, 0.0302], ["O", "4c", 0.2312, 0.4673, 0.6955]], "relaxed_in": "r²SCAN+U (U = 1 eV on Cr)", "starting_structure": "a measured one from the Crystallography Open Database"}, "ground_state": {"method": "r²SCAN+U", "program": "our DFT code", "energy_above_hull_meV_per_atom": 0, "magnetic_order": "ferromagnetic"}, "notes_on_the_results": {"notes": ["The remaining notes are on the crystal's structure and ground state.", "The crystal's relaxation began in space group R-3m with 13 atoms in the primitive cell, and didn't keep that symmetry.", "In our tests on oxides of tetravalent or pentavalent Cr, so narrow a gap in r²SCAN with a U was typically a quarter of HSE06's. So it may be several times too narrow, though the only one that we could set against measurement was too wide."]}, "run_times": {"this_property": ["Our DFT code, r²SCAN+U single point with Bader charges (13 atoms, 240 k-points, spin-polarised): 23 s on 16 vCPUs (AMD EPYC)."]}}